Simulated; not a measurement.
{"formula": "AuTc(PO4)2", "space_group": "P-1", "property": "band gap", "method": {"name": "HSE06, without phonons or spin–orbit coupling", "program": "dft", "known_error": "In our one test on a magnet of a 4d or 5d metal HSE06's gap was about 2 eV wider than the measured one, and in 44 magnetic insulators of 3d metals it missed by 0.7 eV on average."}, "notes": ["The least direct gap is taken within one spin.", "Spin–orbit coupling, which is left out, may change this gap.", "Coordinates of k are in the reciprocal axes of the conventional cell.", "The remaining notes are on the crystal's structure and ground state.", "r²SCAN can choose the wrong magnetic order, or give one to a crystal that really has none."], "values": {"band_gap_eV": 1.96, "gap_type": "indirect", "valence_top_at": "zone-boundary point k = (0.5, 0.5, 0.5)", "conduction_bottom_at": "zone-boundary point k = (0.5, 0.5, 0)", "least_direct_gap_eV": 2.14, "least_direct_gap_at": "zone-boundary point k = (0.5, 0.5, 0)", "band_gap_with_spin_orbit_eV": null}, "structure": {"cell": {"a": 4.725, "b": 5.059, "c": 7.386, "alpha": 79.5, "beta": 86.43, "gamma": 63.82}, "sites": [["Au", "1a", 0, 0, 0], ["Tc", "1b", 0, 0, 0.5], ["P", "2i", 0.3545, 0.3052, 0.715], ["O", "2i", 0.2223, 0.2181, 0.565], ["O", "2i", 0.2246, 0.2598, 0.9048], ["O", "2i", 0.2768, 0.8931, 0.2784], ["O", "2i", 0.2997, 0.6329, 0.6619]], "relaxed_in": "r²SCAN", "starting_structure": "a calculated one from the Alexandria database"}, "ground_state": {"method": "r²SCAN", "program": "dft", "energy_above_hull_meV_per_atom": 62, "band_gap_eV": 0.68, "band_gap_with_spin_orbit_eV": 0.73, "magnetic_order": "ferrimagnetic"}, "notes_on_the_results": {"notes": ["Both edges belong to the majority spin.", "HSE06 with spin–orbit coupling isn't set up here for magnets. The change that the coupling makes in r²SCAN would leave a gap of 2.01 eV, but what it does to this partly filled shell there needn't hold in HSE06.", "The remaining notes are on the crystal's structure and ground state.", "The crystal's relaxation began in space group C2/m with 12 atoms in the primitive cell, and didn't keep that symmetry."]}, "run_times": {"this_property": ["HSE06 single point with band energies (12 atoms, 48 k-points, bands at 8 k-points, spin-polarised): 38 s on 16 vCPUs (Intel Xeon)."]}}